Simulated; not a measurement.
{"formula": "Mg2Cd2TeSe3", "space_group": "C2", "property": "electronic permittivity and Born charges", "method": {"name": "HSE06 perturbation theory, with the ions held, on the structure from r²SCAN+rVV10", "program": "dft", "known_error": "In our tests of HSE06 on 19 crystals without moments, the electronic permittivity was typically 2% from the measured one, and at worst 35% too low."}, "notes": ["Those differ slightly, which adds to the error of any difference between the runs, and can by itself fail a check.", "The indices and the reflectance, at normal incidence, hold well below the gap and above the vibrations, and the polarisability is by Clausius and Mossotti's relation. A single permittivity is a mean over directions, and the single index and the reflectance follow from the mean electronic permittivity. The principal indices are listed lowest first, and the birefringence is their spread.", "Tensors have x along a and y in the plane of a and b, and a Born tensor is that of the atom at its site's listed position, with a row for each direction of the field. An element's sites are numbered in the structure's order.", "The structure's stability wasn't tested in HSE06.", "The values leave out spin–orbit coupling.", "The remaining notes are on the crystal's structure and ground state.", "The gap in r²SCAN+rVV10 is typically 20 to 30% too narrow, by our tests.", "With spin–orbit coupling a gap in r²SCAN+rVV10 is usually too narrow, so it needn't be nearer the real one than the gap without."], "caution": "Some of these results are doubtful; see the notes after them.", "values": {"electronic_permittivity": 5.28, "refractive_index": 2.3, "principal_refractive_indices": [2.297, 2.297, 2.301], "birefringence": 0.004, "reflectance_below_the_gap": 0.155, "electronic_polarisability_Å3_per_formula_unit": 32.3, "electronic_permittivity_tensor": [[5.28, 0, 0.01], [0, 5.28, 0], [0.01, 0, 5.29]], "born_charges_e": [{"site": "Mg", "mean": 1.93, "tensor": [[1.88, 0.1, -0.03], [-0.06, 1.96, 0.14], [-0.03, -0.16, 1.96]]}, {"site": "Cd", "mean": 2.16, "tensor": [[2.19, -0.06, 0.01], [0.09, 2.14, -0.15], [0.04, 0.12, 2.15]]}, {"site": "Te", "mean": -1.81, "tensor": [[-1.82, 0, -0.03], [0, -1.81, 0], [-0.02, 0, -1.81]]}, {"site": "Se1", "mean": -2.12, "tensor": [[-2.13, 0, -0.03], [0, -2.1, 0], [-0.14, 0, -2.14]]}, {"site": "Se2", "mean": -2.12, "tensor": [[-2.09, 0.09, 0.04], [0, -2.14, 0.07], [0.06, -0.02, -2.13]]}]}, "structure": {"cell": {"a": 13.672, "b": 6.128, "c": 6.129, "beta": 116.44}, "sites": [["Mg", "4c", 0.132, 0, 0.3975], ["Cd", "4c", 0.128, 0.4753, 0.8691], ["Te", "2a", 0, 0.7496, 0], ["Se", "2b", 0, 0.2245, 0.5], ["Se", "4c", 0.25, 0.2359, 0.2595]], "relaxed_in": "r²SCAN+rVV10", "starting_structure": "a calculated one from the Open Quantum Materials Database"}, "ground_state": {"method": "r²SCAN+rVV10", "program": "dft", "energy_above_hull_meV_per_atom": 49, "magnetic_order": "none"}, "notes_on_the_results": {"notes": ["The field's k-mesh was a little too coarse. So HSE06's response is corrected by two thirds of the change that r²SCAN shows from that mesh to a converged one, since HSE06's electronic permittivity changed by about that share in our tests. Uncorrected, the mean electronic permittivity is 5.24."]}, "run_times": {"this_property": ["HSE06 single point (8 atoms, 16 k-points): 21 s on 16 vCPUs (AMD EPYC).", "HSE06 DFPT permittivity and Born charges with their ground state (8 atoms, 16 k-points): 8.8 min on 16 vCPUs (AMD EPYC).", "HSE06 DFPT permittivity and Born charges with their ground state (8 atoms, 75 k-points): 21 min on 32 vCPUs (AMD EPYC).", "r²SCAN DFPT permittivity and Born charges with their ground state (8 atoms, 16 k-points): 1.9 min on 4 vCPUs (AMD EPYC).", "r²SCAN DFPT permittivity and Born charges with their ground state (8 atoms, 75 k-points): 2.0 min on 16 vCPUs (AMD EPYC).", "r²SCAN DFPT permittivity and Born charges with their ground state (8 atoms, 72 k-points, 7×7×7 k-mesh for the density and further k-points of its own for the field's response): 96 s on 16 vCPUs (Intel Xeon).", "Together these used 15 vCPU-hours."]}}